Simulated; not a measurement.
{"property": "how strain changes a hop's barrier", "host": "zinc-blende InP", "formula": "InP", "defect": "an interstitial Ti", "symbol": "Ti_i", "method": "Plane-wave PAW DFT, in a supercell of 256 sites with one k-point away from Γ, Gaussian smearing of 0.01 eV and no symmetry, at 0 K and without vibrations, dispersion or spin–orbit coupling. The starts are the lowest form and the highest saddle of the lowest path for long-range travel that a search with elastic bands had found in r²SCAN, without strain and with an older build. r²SCAN relaxed the atoms to 0.005 eV/Å without strain, and to 0.01 at each strain of the series. The saddle, to twice those forces, came from a minimum-mode search that tested its curvature and order once but not its ends, and was mostly followed by relaxations across that mode and our own Newton steps along it. HSE06 and PBEsol each moved the atoms again, without strain. Each method has its own lattice and elastic constants, and its cutoff's middle is 450 eV in r²SCAN, 390 eV in HSE06 and 390 eV in PBEsol. Each relaxed cell was searched for lower electronic states. A strained one starts from the unstrained structure and magnetic order, so another form may come lower under strain. Dipoles come from the stress less the perfect supercell's, averaged over the defect's own symmetry. Charged formation energies have Kumagai and Oba's correction, with r²SCAN's static permittivity and its slope in the strain. Their dipoles take the band edge's own slope, in place of the program's estimated offset. A barrier is a plain difference of energies.", "known_error": "This kind missed its check against measurements. The main methods missed five measured migration volumes, all small, by 93% of their mean size on average. Only one was in a host with a gap, germanium, where r²SCAN has the right sign but over twice the size. No saddle's anisotropy was checked. A migration volume can depend on the supercell's size, mostly in oxides and Ge. In r²SCAN a larger supercell changed 13 of 77 migration volumes by over 10% and 0.5 Å³, with a median of 19% among those. Ten of them were among the 32 in oxides, and two among the five in Ge.", "definitions": "Strain and stress are positive in tension. The conventional cell's a lies along x and its b in the plane of x and y, and tensors are listed as xx, yy, zz, yz, xz and xy. The elastic dipole is minus the formation energy's slope in the strain, with the atoms' chemical potentials fixed. The relaxation volume is that energy's slope in the pressure, where 1 Å³ is 6.24 meV/GPa. It's the crystal's change of volume at a fixed number of sites. An atom's listed neighbours are only its nearest, and may leave out bonds that are over about a tenth longer. A charged defect's values depend on where its electrons go, and have the Fermi level tied to the valence band's top unless they name the conduction band. Where a strain splits either edge, dipoles and slopes take its mean. The barrier is the saddle's energy over the lowest form's, which needn't lie beside it, and leaves out the defect's formation. The migration dipole is the saddle's less the mean over the lowest form's orientations, and a positive migration volume means that pressure raises the barrier. Under biaxial strain the crystal is a film on the named plane with a free face, and under uniaxial stress a bar along the named direction with free sides, both by linear elasticity. Slopes are for the printed orientation under each equivalent plane or direction. The series takes at each sign the one that lowers the energy most, as if the defect could turn, and does so for the form and the saddle separately, so it gives the easiest copy of this hop, which needn't be enough for long-range travel. The barrier's slopes hold only while a strain splits the lowest form's orientations by less than kT.", "notes": ["This charge needn't be the stable one at a given Fermi level."], "host_crystal": {"space_group": "F-43m", "a_b_c_Å": {"r²SCAN": [5.907, 5.907, 5.907], "HSE06": [5.902, 5.902, 5.902], "PBEsol": [5.878, 5.878, 5.878]}, "volume_per_atom_Å3": {"r²SCAN": 25.76, "HSE06": 25.7, "PBEsol": 25.39}, "bulk_modulus_GPa": {"r²SCAN": 68, "HSE06": 69, "PBEsol": 67}, "elastic_constants_in_r²SCAN_GPa": {"C11": 98, "C12": 53, "C44": 46}, "band_gap_eV": {"r²SCAN": 1.03, "HSE06": 1.36, "PBEsol": 0.57}, "gap_under_pressure_meV_per_GPa": {"r²SCAN": 85.5, "HSE06": 88.5, "PBEsol": 80.2}}, "lowest_form": {"charge": 4, "net_spin_μB": 0, "structure_in_r²SCAN": {"point_group_within_0.04_Å": "-43m", "in_words": "One Ti lies between the sites, with 4 P at 2.41 Å and 6 In at 3.18 Å.", "nearest_atoms_Å": ["Ti 0.00 0.00 0.00", "P -1.39 -1.39 1.39", "P 1.39 1.39 1.39", "P 1.39 -1.39 -1.39", "P -1.39 1.39 -1.39", "In 0.00 0.00 3.18", "In 0.00 0.00 -3.18", "In 0.00 -3.18 0.00", "In 3.18 0.00 0.00", "In -3.18 0.00 0.00", "In 0.00 3.18 0.00"]}, "Bader_charges_and_volumes_in_r²SCAN": "Ti +1.52 e and 11.0 Å³; the perfect host's In +0.98 e and 21.6 Å³; the perfect host's P -0.98 e and 30.0 Å³", "elastic_dipole_eV": {"r²SCAN": [12.9, 12.9, 12.9, 0.0, 0.0, 0.0], "HSE06": [13.4, 13.4, 13.4, 0.0, 0.0, 0.0], "PBEsol": [12.0, 12.0, 12.0, 0.0, 0.0, 0.0]}, "relaxation_volume_Å3": {"r²SCAN": 30.4, "HSE06": 31.0, "PBEsol": 28.8}, "relaxation_volume_with_the_Fermi_level_at_the_conduction_band_Å3": {"r²SCAN": 85.1, "HSE06": 87.7, "PBEsol": 80.2}}, "saddle": {"charge": 4, "net_spin_μB": 0, "structure_in_r²SCAN": {"point_group_within_0.04_Å": "3m", "in_words": "One Ti lies between the sites, with 3 P at 2.35 Å and 3 In at 2.87 to 2.88 Å. The host's other largest moves are In by 0.42 Å, In by 0.42 Å and In by 0.42 Å.", "nearest_atoms_Å": ["Ti 0.00 0.00 0.00", "P 0.72 2.12 0.72", "P 0.72 -0.72 -2.12", "P -2.12 -0.72 0.72", "In -0.82 0.82 2.63", "In -0.82 -2.63 -0.82", "In 2.63 0.82 -0.82"]}, "Bader_charges_and_volumes_in_r²SCAN": "Ti +1.49 e and 12.0 Å³", "elastic_dipole_eV": {"r²SCAN": [14.5, 14.5, 14.5, 0.8, -0.8, 0.8], "HSE06": [15.0, 15.0, 15.0, 0.6, -0.6, 0.6], "PBEsol": [13.6, 13.6, 13.6, 0.9, -0.9, 0.9]}, "relaxation_volume_Å3": {"r²SCAN": 34.1, "HSE06": 34.8, "PBEsol": 32.6}, "relaxation_volume_with_the_Fermi_level_at_the_conduction_band_Å3": {"r²SCAN": 88.8, "HSE06": 91.5, "PBEsol": 84.0}}, "hop": {"largest_moves_between_its_ends": "Ti by (1.7, -1.2, 1.2) Å", "barrier_eV": {"r²SCAN": 2.21, "HSE06": 2.31, "PBEsol": 2.1}, "migration_dipole_eV": {"r²SCAN": [1.6, 1.6, 1.6, 0.8, -0.8, 0.8], "HSE06": [1.6, 1.6, 1.6, 0.6, -0.6, 0.6], "PBEsol": [1.6, 1.6, 1.6, 0.9, -0.9, 0.9]}, "migration_volume_Å3": {"r²SCAN": 3.7, "HSE06": 3.8, "PBEsol": 3.8}, "slopes_of_the_barrier": {"meV_per_%_of_biaxial_strain": {"(0 0 1), (0 1 0), (1 0 0)": {"r²SCAN": -14, "HSE06": -15, "PBEsol": -14}}, "meV_per_%_of_strain_under_uniaxial_stress": {"[1 1 0], [1 0 -1], [0 1 1]": {"r²SCAN": -15, "HSE06": -14, "PBEsol": -16}, "[1 -1 0], [0 1 -1], [1 0 1]": {"r²SCAN": 1, "HSE06": -1, "PBEsol": 3}}}, "classical_rates_with_an_assumed_prefactor_of_1e13_per_s": {"at_400_°C": {"log10_of_hops_per_s": {"r²SCAN": -3.5, "HSE06": -4.3, "PBEsol": -2.7}, "factor_at_1_GPa_of_pressure": {"r²SCAN": 0.67, "HSE06": 0.67, "PBEsol": 0.66}, "range_of_the_methods_in_decades": 1.6}}}, "agreement_of_the_methods": "Each of the defect's volumes and slopes has 3 methods. Of the 7 that aren't close to zero, they agree on every sign, and their range is a median 7% of the largest size.", "series_in_r²SCAN": {"hydrostatic_pressure": {"volume_change_%": [-1.5, 0.0, 1.5], "pressure_GPa": [1.06, 0.0, -0.99], "lowest_form": {"mean_distance_from_Ti_to_its_4_nearest_P_Å": [2.408, 2.413, 2.418]}, "saddle": {"mean_distance_from_Ti_to_its_3_nearest_P_Å": [2.35, 2.355, 2.358]}, "barrier_eV": [2.23, 2.206, 2.183]}, "biaxial_strain_on_(0 0 1)_unless_another_is_named": {"strain_%": [-2.0, -1.0, 0.0, 1.0, 2.0], "stress_GPa": [-1.98, -0.96, 0.0, 0.9, 1.75], "volume_change_per_unit_strain": 0.91, "lowest_form": {"mean_distance_from_Ti_to_its_4_nearest_P_Å": [2.407, 2.41, 2.413, 2.416, 2.42]}, "saddle": {"mean_distance_from_Ti_to_its_3_nearest_P_Å": [2.35, 2.352, 2.355, 2.357, 2.359]}, "barrier_eV": [2.208, 2.214, 2.206, 2.185, 2.151]}, "uniaxial_stress_along_[1 1 0]_unless_another_is_named": {"strain_%": [-1.0, 0.0, 1.0], "stress_GPa": [-0.94, 0.0, 0.91], "volume_change_per_unit_strain": 0.45, "lowest_form": {"mean_distance_from_Ti_to_its_4_nearest_P_Å": [2.411, 2.413, 2.415]}, "saddle": {"direction": ["[1 -1 0]", null, "[1 1 0]"], "mean_distance_from_Ti_to_its_3_nearest_P_Å": [2.356, 2.355, 2.357]}, "barrier_eV": [2.201, 2.206, 2.191]}}, "run_times": ["r²SCAN relaxation and search for lower states of the perfect supercell, in the DFT code (256 atoms): 167 s on 32 vCPUs (AMD EPYC).", "r²SCAN relaxation and search for lower states, in the DFT code (257 atoms): 682 s on 32 vCPUs (AMD EPYC 9755).", "r²SCAN relaxations and searches for lower states under strain of the perfect supercell, in the DFT code, 4 runs (256 atoms): 262 to 510 s each on 32 vCPUs (AMD EPYC).", "r²SCAN relaxations and searches for lower states under strain, in the DFT code (257 atoms): 4,841 s on 32 vCPUs (AMD EPYC 9755).", "r²SCAN saddle search and search for lower states, in the DFT code (257 atoms): 1,899 s on 32 vCPUs (AMD EPYC 9755).", "r²SCAN saddle searches and searches for lower states under strain, in the DFT code (257 atoms): 5,703 s on 32 vCPUs (AMD EPYC 9755).", "HSE06 relaxation and search for lower states of the perfect supercell, in the DFT code (256 atoms): 72 s on one H200.", "HSE06 relaxation and search for lower states, in the DFT code (257 atoms): 82 s on one H100.", "HSE06 saddle search and search for lower states, in the DFT code (257 atoms): 244 s on one H100.", "PBEsol relaxation and search for lower states of the perfect supercell, in the DFT code (256 atoms): 129 s on 32 vCPUs (AMD EPYC).", "PBEsol relaxation and search for lower states, in the DFT code (257 atoms): 236 s on 32 vCPUs (AMD EPYC 9755).", "PBEsol saddle search and search for lower states, in the DFT code (257 atoms): 472 s on 32 vCPUs (AMD EPYC 9755)."]}